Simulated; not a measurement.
{"formula": "Ba4Hf3TiO12", "space_group": "Amm2", "property": "surface energy and band edges", "of": {"face": "(1 0 0)", "terminations": ["TiO2, with BaO at 1.95 Å beneath it as cut", "BaO, with HfO2 at 2.10 Å, BaO at 4.18 Å, HfO2 at 6.27 Å, BaO at 8.36 Å and HfO2 at 10.45 Å beneath it as cut"]}, "method": {"name": "r²SCAN on a slab, with HSE06 for the band edges that are marked so", "program": "dft", "known_error": "In our tests on ten faces, ionisation energies were on average 0.4 eV off in HSE06 and 0.8 in r²SCAN, and up to 1.1 and 1.7 too low (MgO), and seven faces' affinities 0.3 and 0.4 eV off on average, and up to 0.9 and 1.2; the surface energy is untested."}, "notes": ["The band edges are the crystal's own, and leave out the face's states in the gap, which either side may hold.", "The cut breaks 23.1 Ba–O (2.83 to 2.90 Å) and 5.8 Ti–O (1.95 Å) bonds per nm², for the two new faces together.", "The slab's two sides differ, so its energy and stress are their means, and any pair of numbers is in the order of the terminations.", "The slab is bare and stoichiometric. A learned potential (PET-OMat) chose its cut and starting positions, from which r²SCAN relaxed it, with its middle held. A reconstruction may have been missed.", "The values leave out spin–orbit coupling.", "The remaining notes are on the crystal's structure and ground state.", "In a wide-gap oxide of Ti, V, Nb, Ta, Mo or W, the gap in r²SCAN is typically 0 to 15% below the measured edge of absorption, by our tests."], "caution": "Some of these results are doubtful; see the notes after them.", "structure": {"cell": {"a": 16.438, "b": 5.881, "c": 5.898}, "sites": [["Ba", "4c", 0.1272, 0, 0], ["Ba", "4c", 0.3808, 0, 0.0103], ["Hf", "2a", 0, 0, 0.4995], ["Hf", "4c", 0.2543, 0, 0.501], ["Ti", "2b", 0.5, 0, 0.5349], ["O", "4c", 0.1273, 0, 0.4989], ["O", "4c", 0.3822, 0, 0.4903], ["O", "4d", 0, 0.2501, 0.2495], ["O", "4e", 0.5, 0.2382, 0.7372], ["O", "8f", 0.2539, 0.2497, 0.7497]], "relaxed_in": "r²SCAN", "starting_structure": "a guess, made by putting other elements into another crystal's structure, and relaxing or resizing it with learned potentials", "slab": {"atoms": 40, "thickness_A": 32.9, "surface_cell": {"a": 4.16, "b": 4.16, "gamma": 90.2}}}, "values": {"mean_surface_energy_J_per_m2": 1.24, "ionisation_energy_eV": [6.48, 3.9], "electron_affinity_eV": [3.1, 0.53], "ionisation_energy_hse06_eV": [7.1, 4.58], "electron_affinity_hse06_eV": [2.6, 0.07], "filled_surface_states_above_valence_top_eV": 0.47, "mean_tensile_surface_stress_averaged_over_directions_N_per_m": 1.6, "outer_atoms_move_out_from_slab_middle_A": [{"Ti": -0.1, "O": 0.0}, {"Ba": -0.12, "O": -0.02}]}, "ground_state": {"method": "r²SCAN", "program": "dft", "energy_above_hull_meV_per_atom": 2, "magnetic_order": "none"}, "notes_on_the_results": {"notes": ["Those differ slightly, which adds to the error of any difference between the runs, and can by itself fail a check.", "Another cut of this face gives 1.16 J/m², as the mean of its two sides."]}, "run_times": {"this_property": ["The learned potential PET-OMat, first guess at the structure, which DFT may not use (20 atoms): 7 s on 4 vCPUs (AMD EPYC).", "The learned potential PET-OMat, screening and relaxations of candidate slabs, 4 runs (at most 128 atoms): from 78 s (1 face) to 8.5 min (14 faces) on 16 vCPUs, summing to 15 min.", "r²SCAN single point, 22 runs: from 16 s (40 atoms, 25 k-points, cell with vacuum) to 19 min (100 atoms, 52 k-points, cell with vacuum) on 16 vCPUs, summing to 1.9 h.", "r²SCAN single point, 8 runs (20 atoms): from 18 s (9 k-points, cell with vacuum) to 89 s (60 k-points) on 4 vCPUs (Intel Xeon), summing to 7.5 min.", "r²SCAN single point, 2 runs (200 atoms, 28 k-points, cell with vacuum): 22 to 23 min each on 32 vCPUs (Intel Xeon).", "r²SCAN relaxation in a fixed cell, 6 runs (cell with vacuum): from 15 s (20 atoms, 16 k-points, 7 steps) to 3.4 min (100 atoms, 4 k-points, 8 steps) on 16 vCPUs (Intel Xeon), summing to 5.8 min.", "r²SCAN single point with band energies, 3 runs (cell with vacuum): from 60 s (40 atoms, 25 k-points, bands at 34 k-points) to 7.5 min (100 atoms, 10 k-points, bands at 26 k-points) on 16 vCPUs (Intel Xeon), summing to 10 min.", "r²SCAN single point with band energies (20 atoms, 32 k-points, bands at 1 k-point): 36 s on 4 vCPUs (Intel Xeon).", "HSE06 single point with band energies (20 atoms, 32 k-points, bands at 1 k-point): 16 s on 16 vCPUs (AMD EPYC).", "HSE06 single point, 3 runs (cell with vacuum): from 29 s (20 atoms, 9 k-points) to 2.7 min (60 atoms, 3 k-points) on 16 vCPUs, summing to 3.7 min.", "r²SCAN single point, 2 runs (100 atoms, cell with vacuum): 11 min (10 k-points) and 39 min (52 k-points) on 16 vCPUs (Intel Xeon).", "Together these used 77 vCPU-hours.", "These runs were for 9 cuts of its faces together."]}}